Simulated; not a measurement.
{"formula": "Nb2RuB2", "space_group": "P4/mnc", "property": "Raman spectrum", "method": {"name": "harmonic modes at Γ, from force constants by perturbation theory in r²SCAN", "program": "The DFT code, with our own scripts for the modes and their symmetries", "known_error": "In our tests on 8 metals, half of 23 measured Raman lines were met within 2.1%, but three were 13 to 15% off."}, "notes": ["Only a few kinds of bond are examined in naming a mode's motion, so it may also stretch others.", "The lines' areas aren't calculated.", "The k-points can move a metal's low modes far: in our tests a denser mesh raised one by half in one metal, and made a large imaginary one real in another."], "caution": "Some of these results are doubtful; see the notes after them.", "values": {"lines_allowed_by_symmetry": 18, "strongest_line_cm-1": null, "strongest_line_percent_of_area": null, "strongest_line_efficiency_1e-9_per_cm_per_sr": null, "total_efficiency_1e-9_per_cm_per_sr": null, "lines": [{"frequency_cm-1": 155, "symmetry": "A1g", "kinetic_energy_and_motion": "Ru 80%, Nb 20%"}, {"frequency_cm-1": 156, "symmetry": "Eg", "kinetic_energy_and_motion": "Nb 88%"}, {"frequency_cm-1": 164, "symmetry": "B2g", "kinetic_energy_and_motion": "Nb 100%"}, {"frequency_cm-1": 177, "symmetry": "B1g", "kinetic_energy_and_motion": "Nb 98%"}, {"frequency_cm-1": 188, "symmetry": "Eg", "kinetic_energy_and_motion": "Ru 94%"}, {"frequency_cm-1": 201, "symmetry": "A1g", "kinetic_energy_and_motion": "Nb 96%"}, {"frequency_cm-1": 201, "symmetry": "Eg", "kinetic_energy_and_motion": "Ru 66%, Nb 32%"}, {"frequency_cm-1": 207, "symmetry": "Eg", "kinetic_energy_and_motion": "Nb 71%, Ru 28%"}, {"frequency_cm-1": 226, "symmetry": "B1g", "kinetic_energy_and_motion": "Nb 95%"}, {"frequency_cm-1": 256, "symmetry": "B2g", "kinetic_energy_and_motion": "Nb 100%"}, {"frequency_cm-1": 269, "symmetry": "A1g", "kinetic_energy_and_motion": "Nb 81%, Ru 19%"}, {"frequency_cm-1": 429, "symmetry": "Eg", "kinetic_energy_and_motion": "B 95%; shifts B₂ groups"}, {"frequency_cm-1": 505, "symmetry": "Eg", "kinetic_energy_and_motion": "B 97%; shifts B₂ groups"}, {"frequency_cm-1": 515, "symmetry": "B1g", "kinetic_energy_and_motion": "B 98%; turns B₂ groups"}, {"frequency_cm-1": 550, "symmetry": "Eg", "kinetic_energy_and_motion": "B 98%; turns B₂ groups"}, {"frequency_cm-1": 582, "symmetry": "B1g", "kinetic_energy_and_motion": "B 95%; shifts B₂ groups"}, {"frequency_cm-1": 585, "symmetry": "A1g", "kinetic_energy_and_motion": "B 97%; stretches B–B"}, {"frequency_cm-1": 622, "symmetry": "B2g", "kinetic_energy_and_motion": "B 100%; stretches B–B"}], "optical_modes_by_where_symmetry_allows_them": {"Raman": "4A1g + 4B1g + 3B2g + 7Eg", "infrared": "3A2u + 8Eu", "neither Raman nor infrared": "3A1u + 5A2g + 3B1u + 2B2u"}}, "structure": {"cell": {"a": 5.899, "c": 6.811}, "sites": [["Nb", "8h", 0.1667, 0.313, 0], ["Ru", "4e", 0, 0, 0.2792], ["B", "8g", 0.1122, 0.6122, 0.25]], "relaxed_in": "r²SCAN", "starting_structure": "a calculated one from the Open Quantum Materials Database"}, "ground_state": {"method": "r²SCAN", "program": "dft", "energy_above_hull_meV_per_atom": 33, "magnetic_order": "none"}, "notes_on_the_results": {"notes": ["In r²SCAN the crystal has no gap, so any laser would be in resonance.", "A separate calculation of its harmonic spectrum, by frozen waves, found no imaginary mode at its own wavevectors."]}, "run_times": {"this_property": ["r²SCAN DFPT Γ-point phonons with their ground state (20 atoms, 360 k-points): 21 min on 16 vCPUs (AMD EPYC)."]}}